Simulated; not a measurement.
{"material": "amorphous Mg₀.₆Sc₀.₄O₁.₂ on 4H-SiC", "family": "amorphous insulators on GaN and silicon carbide", "design": {"channel": "4H-SiC", "host": "Mg", "guest": "Sc", "share": 0.4, "nitrogen": 0}, "what": "one cell of amorphous Mg₀.₆Sc₀.₄O₁.₂", "formula": "Mg33Sc22O66", "method": "Quenched from the melt with the learned potential PET-MAD, which also gave the vibrations, and relaxed with its cell in r²SCAN (our DFT code). The gap with vibrations is from one snapshot, so its difference from the gap at rest is noisy. A gap is at Γ. It passes over one filled level for every 20 anions, and up to as many empty ones that are spread over fewer than ten atoms. The optical permittivity is from r²SCAN in VASP.", "check_against_measurements": {"summary": "Barriers for holes were compared with 18 photoemission values from three groups, mostly of simple oxides on GaN. A change of insulator within one group's values was 0.63 eV off, against 1.03 eV for predicting no change, but among the metal oxides alone it was hardly better than predicting no change. Barriers for electrons failed the same check (1.6 eV off, no better than no change), and oxynitrides, the interface's own dipole and the other properties are unchecked.", "properties": {"barrier for holes": {"bar": "missed, with an error in a change of 0.63 eV, where 0.5 was allowed and predicting no change gives 1.03", "least_change_taken_as_resolved": "0.65 eV"}}, "failed": {"barrier for electrons": "an error in a change of 1.63 eV, against a bar of 0.50 and 1.60 for predicting no change"}}, "known_limit": "Against 12 measured cases on GaN and SiC, ten of this method's conduction edges were within about 0.8 eV, as often high as low. MgO's was about 3 eV too low, and that of an oxide of Al and Ti 1.5 eV too high. So a change in the barrier for electrons between insulators was no better than predicting none.", "caveats": ["By our own rule, a cell is partly crystallised if its cations' strongest Bragg peak is over half a perfect crystal's. Glassy ones have 0.15 to 0.4 of it, and some lie between.", "The hybrid's gaps of these glasses can miss those of real films by about 2 eV either way. Silica's is 9.9 eV against a measured 8.9 (Afanas'ev and Stesmans, 2000), and MgO's barriers on GaN are 2.3 eV for holes and 0.1 for electrons, against a measured 1.2 and 2.8 (Supardan and colleagues, 2019)."], "quench_ps": 13.8, "partly_crystallised": false, "density_g_cm3": 3.215, "optical_permittivity_zz": 3.356, "gap_ev": {"r2scan": 3.997, "hse06": 4.981, "dielectric_dependent_pbe0": 6.154, "dielectric_dependent_pbe0_with_vibrations": 5.757}, "cations": {"Mg": {"anions_around": 4.758, "median_bond_angstrom": 2.03}, "Sc": {"anions_around": 5.455, "median_bond_angstrom": 2.083}}, "largest_force_left_ev_angstrom": 0.024, "structure_from_learned_potential": {"lattice_angstrom": [[11.366, 0.0, 0.0], [0.0, 11.366, 0.0], [0.0, 0.0, 11.366]], "sites_fractional": [["O", 0.8162, 0.4063, 0.8493], ["Sc", 0.2937, 0.525, 0.1812], ["O", 0.1798, 0.1561, 0.1062], ["O", 0.4227, 0.2971, 0.9835], ["Mg", 0.3247, 0.2534, 0.1622], ["O", 0.3983, 0.5644, 0.6237], ["Mg", 0.1404, 0.9832, 0.6942], ["O", 0.6525, 0.3009, 0.0833], ["Mg", 0.3637, 0.3829, 0.3969], ["O", 0.0911, 0.9208, 0.5326], ["O", 0.5243, 0.8973, 0.2305], ["O", 0.2996, 0.4103, 0.7692], ["Mg", 0.6837, 0.959, 0.2609], ["O", 0.1327, 0.1502, 0.6375], ["Mg", 0.5518, 0.1742, 0.9949], ["O", 0.4201, 0.0434, 0.9357], ["Mg", 0.6134, 0.2237, 0.2405], ["Mg", 0.6767, 0.5091, 0.8258], ["Mg", 0.8514, 0.7406, 0.7761], ["Mg", 0.3251, 0.9036, 0.8688], ["Sc", 0.2462, 0.7824, 0.1653], ["Sc", 0.4636, 0.6887, 0.9706], ["Sc", 0.4338, 0.3553, 0.6591], ["Mg", 0.5448, 0.8561, 0.4919], ["O", 0.9367, 0.6843, 0.9203], ["Mg", 0.9051, 0.5042, 0.5452], ["Sc", 0.0785, 0.3093, 0.0474], ["O", 0.2296, 0.385, 0.0989], ["Mg", 0.949, 0.9531, 0.3981], ["O", 0.9744, 0.5136, 0.3806], ["O", 0.6195, 0.5559, 0.9843], ["Mg", 0.1032, 0.188, 0.2825], ["O", 0.7323, 0.5434, 0.4762], ["O", 0.1534, 0.9949, 0.8794], ["Sc", 0.5693, 0.5838, 0.5834], ["O", 0.9929, 0.8608, 0.7365], ["Mg", 0.7281, 0.9745, 0.9253], ["Mg", 0.5357, 0.7334, 0.2787], ["O", 0.1408, 0.6197, 0.1581], ["O", 0.7524, 0.8963, 0.7714], ["O", 0.3021, 0.9188, 0.6973], ["O", 0.8571, 0.4798, 0.1109], ["Sc", 0.9989, 0.5962, 0.059], ["Mg", 0.804, 0.3455, 0.0129], ["O", 0.9331, 0.625, 0.6678], ["O", 0.8626, 0.0461, 0.5233], ["O", 0.6126, 0.0885, 0.3553], ["O", 0.3725, 0.8269, 0.4708], ["O", 0.1918, 0.6789, 0.6046], ["O", 0.8896, 0.7003, 0.1903], ["O", 0.9178, 0.2148, 0.0186], ["Mg", 0.1765, 0.2886, 0.7305], ["Sc", 0.7863, 0.6928, 0.3644], ["O", 0.6687, 0.1479, 0.8575], ["O", 0.6768, 0.2002, 0.6171], ["O", 0.8536, 0.9753, 0.2399], ["O", 0.1799, 0.763, 0.3387], ["Sc", 0.9683, 0.1945, 0.5712], ["O", 0.5393, 0.7499, 0.6168], ["Sc", 0.9699, 0.5019, 0.802], ["Sc", 0.7786, 0.2518, 0.7578], ["Mg", 0.0416, 0.6684, 0.3111], ["Sc", 0.0376, 0.7611, 0.5862], ["O", 0.2559, 0.2682, 0.3229], ["Sc", 0.2299, 0.5049, 0.6295], ["Sc", 0.8765, 0.4094, 0.2726], ["Mg", 0.9248, 0.8609, 0.1332], ["O", 0.3824, 0.6778, 0.2179], ["O", 0.3257, 0.0669, 0.4508], ["O", 0.608, 0.4258, 0.6898], ["O", 0.5052, 0.6224, 0.4135], ["O", 0.9122, 0.1383, 0.7506], ["O", 0.8987, 0.9659, 0.9835], ["O", 0.4621, 0.1474, 0.1753], ["Sc", 0.4328, 0.0378, 0.3053], ["O", 0.2937, 0.9461, 0.2316], ["Mg", 0.0088, 0.1167, 0.8968], ["Mg", 0.0327, 0.8654, 0.9159], ["Mg", 0.1491, 0.9993, 0.1543], ["Mg", 0.568, 0.1147, 0.7239], ["O", 0.2522, 0.5137, 0.362], ["O", 0.6769, 0.823, 0.3849], ["O", 0.5598, 0.9882, 0.6034], ["Mg", 0.3251, 0.6707, 0.3945], ["Sc", 0.6895, 0.3497, 0.5268], ["O", 0.7189, 0.3412, 0.3358], ["Mg", 0.2646, 0.1291, 0.9442], ["O", 0.4186, 0.186, 0.6879], ["O", 0.598, 0.8312, 0.9605], ["Mg", 0.1189, 0.4011, 0.3592], ["O", 0.2835, 0.3514, 0.551], ["O", 0.3806, 0.5399, 0.0121], ["O", 0.9363, 0.7632, 0.4304], ["Mg", 0.2205, 0.2013, 0.4898], ["Sc", 0.5893, 0.4896, 0.3358], ["O", 0.0727, 0.4277, 0.683], ["Mg", 0.6875, 0.0688, 0.5075], ["O", 0.0841, 0.0223, 0.3126], ["O", 0.4594, 0.4144, 0.2306], ["Sc", 0.5195, 0.4221, 0.0582], ["O", 0.8563, 0.342, 0.5965], ["O", 0.0553, 0.2573, 0.4391], ["Sc", 0.4977, 0.9418, 0.0614], ["O", 0.6952, 0.6595, 0.7576], ["Mg", 0.2919, 0.4081, 0.9368], ["Sc", 0.6019, 0.8031, 0.7697], ["Sc", 0.2158, 0.9227, 0.4057], ["O", 0.6637, 0.6187, 0.2377], ["Mg", 0.8729, 0.9803, 0.6869], ["O", 0.6652, 0.0403, 0.0804], ["Mg", 0.8376, 0.0841, 0.1013], ["Mg", 0.3889, 0.0349, 0.6047], ["O", 0.3577, 0.8226, 0.0245], ["O", 0.1453, 0.2426, 0.8914], ["O", 0.0172, 0.3263, 0.2216], ["Sc", 0.3559, 0.753, 0.6428], ["O", 0.0539, 0.4671, 0.9519], ["O", 0.0916, 0.8517, 0.0861], ["O", 0.5201, 0.3876, 0.4778], ["O", 0.4232, 0.7505, 0.8143], ["Mg", 0.7475, 0.6153, 0.0923]]}, "structure_after_r2scan": {"lattice_angstrom": [[11.146, -0.079, 0.095], [-0.079, 11.572, 0.098], [0.095, 0.098, 11.402]], "sites_fractional": [["O", 0.8138, 0.3926, 0.837], ["Sc", 0.2952, 0.5247, 0.1712], ["O", 0.181, 0.1546, 0.1047], ["O", 0.4147, 0.2749, 0.9806], ["Mg", 0.3241, 0.252, 0.156], ["O", 0.3784, 0.5843, 0.5726], ["Mg", 0.1318, 0.9825, 0.693], ["O", 0.6534, 0.2825, 0.0899], ["Mg", 0.3706, 0.3847, 0.3859], ["O", 0.0706, 0.9096, 0.5346], ["O", 0.5272, 0.9013, 0.2281], ["O", 0.3295, 0.4104, 0.756], ["Mg", 0.6856, 0.9626, 0.2748], ["O", 0.1425, 0.1437, 0.6351], ["Mg", 0.5569, 0.163, 0.0051], ["O", 0.4435, 0.0337, 0.9146], ["Mg", 0.604, 0.229, 0.2487], ["Mg", 0.6829, 0.5063, 0.8123], ["Mg", 0.8577, 0.7477, 0.8151], ["Mg", 0.3199, 0.9126, 0.8621], ["Sc", 0.2364, 0.7818, 0.1682], ["Sc", 0.4246, 0.6937, 0.9835], ["Sc", 0.4567, 0.3332, 0.6404], ["Mg", 0.5548, 0.8516, 0.5057], ["O", 0.8855, 0.7315, 0.9887], ["Mg", 0.8948, 0.5363, 0.5358], ["Sc", 0.07, 0.3282, 0.0443], ["O", 0.2309, 0.3868, 0.0936], ["Mg", 0.9411, 0.9911, 0.4029], ["O", 0.985, 0.4938, 0.3836], ["O", 0.6542, 0.4974, 0.9824], ["Mg", 0.1086, 0.1853, 0.2769], ["O", 0.7286, 0.5448, 0.4549], ["O", 0.1623, 0.0136, 0.8744], ["Sc", 0.556, 0.579, 0.5519], ["O", 0.9908, 0.8611, 0.7547], ["Mg", 0.7518, 0.0112, 0.9079], ["Mg", 0.539, 0.7363, 0.2545], ["O", 0.1435, 0.6204, 0.153], ["O", 0.7464, 0.9016, 0.7819], ["O", 0.2884, 0.9111, 0.6924], ["O", 0.8705, 0.4789, 0.1219], ["Sc", 0.9837, 0.6085, 0.073], ["Mg", 0.7892, 0.3681, 0.0123], ["O", 0.9273, 0.6129, 0.7029], ["O", 0.838, 0.0512, 0.5273], ["O", 0.6048, 0.091, 0.36], ["O", 0.3776, 0.8217, 0.481], ["O", 0.1807, 0.6644, 0.6436], ["O", 0.9199, 0.7108, 0.2287], ["O", 0.915, 0.2343, 0.0149], ["Mg", 0.225, 0.2621, 0.725], ["Sc", 0.7914, 0.6975, 0.3546], ["O", 0.6636, 0.1543, 0.8531], ["O", 0.6369, 0.2259, 0.6147], ["O", 0.8549, 0.9841, 0.2361], ["O", 0.1886, 0.7511, 0.349], ["Sc", 0.9953, 0.2394, 0.5957], ["O", 0.5605, 0.7333, 0.6256], ["Sc", 0.9734, 0.4675, 0.7875], ["Sc", 0.7662, 0.2516, 0.7462], ["Mg", 0.0499, 0.6515, 0.3314], ["Sc", 0.0325, 0.7506, 0.6106], ["O", 0.2634, 0.2655, 0.3194], ["Sc", 0.2377, 0.4907, 0.6305], ["Sc", 0.8851, 0.4023, 0.2741], ["Mg", 0.9169, 0.8553, 0.131], ["O", 0.3891, 0.6798, 0.1748], ["O", 0.3227, 0.0572, 0.4497], ["O", 0.6035, 0.4504, 0.6731], ["O", 0.5076, 0.6242, 0.3824], ["O", 0.9085, 0.1443, 0.7474], ["O", 0.9125, 0.9991, 0.9776], ["O", 0.46, 0.1416, 0.1722], ["Sc", 0.4298, 0.0326, 0.3028], ["O", 0.2898, 0.9369, 0.2395], ["Mg", 0.0126, 0.1359, 0.8962], ["Mg", 0.0397, 0.8963, 0.9256], ["Mg", 0.1508, 0.0003, 0.1578], ["Mg", 0.533, 0.0956, 0.76], ["O", 0.2564, 0.5099, 0.3505], ["O", 0.6839, 0.8269, 0.3871], ["O", 0.5505, 0.9868, 0.6178], ["Mg", 0.3319, 0.6603, 0.4083], ["Sc", 0.6954, 0.3618, 0.5117], ["O", 0.7179, 0.3424, 0.3305], ["Mg", 0.2765, 0.1387, 0.9467], ["O", 0.393, 0.1767, 0.6988], ["O", 0.5817, 0.7811, 0.9988], ["Mg", 0.1251, 0.3912, 0.3566], ["O", 0.2983, 0.3411, 0.5452], ["O", 0.3913, 0.5242, 0.9973], ["O", 0.9338, 0.699, 0.4729], ["Mg", 0.226, 0.1942, 0.4812], ["Sc", 0.6036, 0.4994, 0.3073], ["O", 0.0852, 0.3859, 0.6745], ["Mg", 0.6664, 0.0844, 0.5208], ["O", 0.0893, 0.024, 0.3186], ["O", 0.4674, 0.4116, 0.2216], ["Sc", 0.5213, 0.4045, 0.0476], ["O", 0.8526, 0.3608, 0.5979], ["O", 0.0581, 0.2477, 0.4381], ["Sc", 0.5075, 0.9301, 0.0572], ["O", 0.704, 0.6677, 0.8272], ["Mg", 0.2954, 0.3956, 0.9255], ["Sc", 0.6015, 0.7926, 0.784], ["Sc", 0.2094, 0.9139, 0.4108], ["O", 0.6755, 0.6339, 0.211], ["Mg", 0.8697, 0.9825, 0.6804], ["O", 0.6669, 0.0271, 0.0612], ["Mg", 0.8395, 0.0968, 0.1005], ["Mg", 0.3799, 0.0273, 0.6035], ["O", 0.3359, 0.8396, 0.0189], ["O", 0.1594, 0.2604, 0.8898], ["O", 0.0247, 0.3189, 0.2205], ["Sc", 0.3493, 0.7495, 0.648], ["O", 0.0411, 0.4888, 0.9447], ["O", 0.0897, 0.8601, 0.0884], ["O", 0.5235, 0.4007, 0.4667], ["O", 0.4178, 0.7576, 0.816], ["Mg", 0.7107, 0.6564, 0.0266]]}, "run_times": ["r²SCAN and HSE06 on the channel's crystal in our DFT code (8 atoms): 8 s on 16 vCPUs (Intel Xeon).", "melt, quench and vibrations of the glass with PET-MAD, 6 runs (121 atoms): 1,260 to 1,463 s each on 4 vCPUs (Intel Xeon).", "r²SCAN relaxation of the glass in our DFT code, 6 runs (121 atoms): 121 to 938 s each on 16 vCPUs (AMD EPYC).", "levels of the glass in our DFT code, once with HSE06 and twice with dielectric-dependent PBE0, 6 runs (121 atoms): 305 to 726 s each on 16 vCPUs (AMD EPYC, Intel Xeon).", "melt and quench of the insulator on the channel with PET-MAD, 10 runs (290 atoms): 762 to 1,792 s each on 16 vCPUs (AMD EPYC, Intel Xeon).", "r²SCAN relaxation of the stack in our DFT code, 10 runs (386 atoms): 202 to 842 s each on 16 vCPUs (AMD EPYC, Intel Xeon)."]}